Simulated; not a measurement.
{"formula": "Pa9O2N14", "space_group": "P-3", "property": "plasma frequency and Fermi velocity", "method": {"name": "r²SCAN", "program": "The DFT code and BoltzTraP2 26.3.1", "known_error": "In our tests on 28 metals, its plasma frequencies missed the measured ones by 13% in the median and were mostly too high, most of all in the magnets Fe and FeSn, at 1.7 and 2.6 times the measured."}, "notes": ["BoltzTraP2 interpolated the bands from 266 irreducible k-points. The sums over the Fermi surface are at 300 K, without spin–orbit coupling. The plasma frequency is Drude's, unscreened. All electrons are taken to have one mean free path λ, which isn't calculated. Correlations that make electrons heavier are left out.", "In reality an actinide's 5f bands are much changed by spin–orbit coupling and by correlation, which are left out, so these figures are only a rough guide wherever those bands reach the Fermi level.", "The remaining notes are on the crystal's structure and ground state.", "Few compounds of Pa have been made, so a missing competing phase is likelier than usual."], "values": {"plasma_frequency_eV": 1.17, "rms_fermi_velocity_1e5_m_per_s": 1.18, "resistivity_times_mean_free_path_1e-16_ohm_m2": 46.7, "lowest_plasma_frequency_eV": 1.13, "highest_plasma_frequency_eV": 1.25, "resistivity_times_mean_free_path_along_best_axis_1e-16_ohm_m2": 36.5, "resistivity_times_mean_free_path_along_worst_axis_1e-16_ohm_m2": 54.3}, "structure": {"cell": {"a": 6.649, "c": 9.365}, "sites": [["Pa", "1a", 0, 0, 0], ["Pa", "2d", "1/3", "2/3", 0.0122], ["Pa", "6g", 0.0208, 0.3293, 0.3403], ["O", "2d", "1/3", "2/3", 0.2578], ["N", "2c", 0, 0, 0.254], ["N", "6g", 0.0262, 0.6692, 0.9043], ["N", "6g", 0.0357, 0.3613, 0.5918]], "relaxed_in": "r²SCAN", "starting_structure": "a calculated one from the Alexandria database"}, "ground_state": {"method": "r²SCAN", "program": "dft", "energy_above_hull_meV_per_atom": 19, "magnetic_order": "none"}, "notes_on_the_results": {"notes": ["The plasma frequency is 1.13 eV in the ab plane and 1.25 along c, with a root mean square of 1.17. On their own k-mesh, these sums have 0.54 states per eV and atom at the Fermi level.", "The resistivity times λ is 54.3 × 10⁻¹⁶ Ω m² in the ab plane and 36.5 along c, with a harmonic mean of 46.7.", "The remaining notes are on the crystal's structure and ground state.", "The ground state's Fermi level lies about 0.2 eV below a gap of about 1.7 eV, with 1 hole between them for every 25 atoms. A functional without exact exchange, or a high symmetry, can spread out a carrier that the real crystal traps. DFT can miss strong correlation in the 5f bands of protactinium, so the real states at the Fermi level may be quite different."]}, "run_times": {"this_property": ["r²SCAN single point with band energies, 5 runs (25 atoms, 150 k-points): from 20 s (bands at 38 k-points) to 79 s (bands at 320 k-points) on 16 vCPUs, summing to 3.8 min.", "BoltzTraP2, band interpolation and Boltzmann transport, 3 runs (25 atoms): from 3 s (6 bands, 38 irreducible k-points) to 4 s (7 bands, 116 irreducible k-points) on 4 vCPUs (AMD EPYC), summing to 10 s.", "Together these used 62 vCPU-minutes."]}}